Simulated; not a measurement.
{"material": "amorphous Al₄₂Mg₂₄Hf₂₂Y₁₂ oxide", "family": "amorphous high-κ oxides", "design": {"base": "Al", "second": "Y", "second_percent": 12, "third": "Mg", "third_percent": 24, "fourth": "Hf", "fourth_percent": 22, "nitrogen": 0}, "nominal_atomic_percent": {"Al": 16.87, "Hf": 8.84, "Mg": 9.64, "O": 59.84, "Y": 4.82}, "method": "The learned potential PET-MAD-S 1.6 cooled 6 melts of about 102 atoms (starting temperature 3600 to 4300 K) at 78 to 95 K/ps, with its pressure corrected to DFT's, to 45% of their starting temperature, and then to 300 K in a few ps. r²SCAN+rVV10 then relaxed each glass's atoms and volume at 0 K. Springs kept the hot anions from pairing. So fast a quench leaves more disorder than a real glass has, and the composition may really crystallise or unmix. VASP then calculated the cells in r²SCAN+rVV10 at one k-point, without spin. A learned potential proposes how the ions follow a strain or a field, and directions in which it slides are pinned. That can leave one cell's modulus a fifth too high. The moduli are Voigt's averages, an upper bound. Neighbours are counted within 1.32 times the cation's usual distance to its three nearest anions, and their means are over the cations. The mean bond length averages each kind of bond's median. The formation energy is from the elements' crystals and molecules, with no correction. The electrons' responses are plain r²SCAN's. The spectrum is of independent electrons on a finer mesh, with the empty bands raised by HSE06's shift. Tauc's line is fitted where α is 30,000 to 200,000 per cm, and no gap is given where it ends well below the cells' lowest transitions. The index is at 633 nm, from ε∞ in a finite field, with that spectrum's dispersion.", "check_against_measurements": {"summary": "Against measurements on dense films and bulk glasses of oxides and oxynitrides, this method's mean error, and its root-mean-square error in a change, were: density 1% low and 5% (45 cases); Young's modulus 18% low and 21% (29 cases); index 1% high and 3% (34 cases); dielectric constant κ 3% low and 37% (76 cases); Tauc gap 13% low and 23% (31 cases, and 1 with no value). Over amorphous materials of all sorts, they were 1% high and 2% for 50 bond lengths, and 1% high and 13% for 53 coordination numbers. No formation energy or thermal conductivity was compared.", "properties": {"density": {"bar": "met", "least_change_taken_as_resolved": "12%"}, "Young's modulus": {"bar": "missed, with an error in a change of 21% (23% among films), against a bar of 11% and 64% for predicting no change", "least_change_taken_as_resolved": "26%"}, "refractive index": {"bar": "missed, with an error in a change of 4.1% among films, against a bar of 3.5% and 19% for predicting no change", "least_change_taken_as_resolved": "7%"}, "dielectric constant κ": {"bar": "missed, with an error in a change of 37% (45% among films), against a bar of 15% and 90% for predicting no change", "least_change_taken_as_resolved": "57%"}, "Tauc gap": {"bar": "missed, with an error in a change of 23%, against a bar of 9% and 39% for predicting no change", "least_change_taken_as_resolved": "26%"}, "mean bond length": {"bar": "missed, with an error in a change of 2.7% among films, against a bar of 2% and 22% for predicting no change", "least_change_taken_as_resolved": "4%"}, "mean coordination number": {"bar": "missed, with an error in a change of 13% (15% among films), against a bar of 10% and 69% for predicting no change", "least_change_taken_as_resolved": "17%"}}}, "density_g_per_cm3": {"mean": 5.21, "standard_error": 0.048, "cells": 6}, "youngs_modulus_gpa": {"mean": 146.548, "standard_error": 5.429, "cells": 6}, "refractive_index": {"mean": 1.838, "standard_error": 0.008, "cells": 4}, "static_dielectric_constant": {"mean": 13.535, "standard_error": 0.344, "cells": 4}, "tauc_gap_ev": {"mean": 5.671, "standard_error": 0.113, "cells": 4}, "mean_coordination": {"mean": 5.314, "standard_error": 0.056, "cells": 6}, "mean_bond_length_angstrom": {"mean": 2.014, "standard_error": 0.004, "cells": 6}, "formation_energy_ev_per_atom": {"mean": -3.377, "standard_error": 0.007, "cells": 6}, "neighbours": {"Al": {"O": {"number": 4.553, "median_distance_angstrom": 1.804}}, "Hf": {"O": {"number": 6.241, "median_distance_angstrom": 2.103}}, "Mg": {"O": {"number": 5.119, "median_distance_angstrom": 2.046}}, "O": {"Al": {"number": 1.285, "median_distance_angstrom": 1.804}, "Hf": {"number": 0.923, "median_distance_angstrom": 2.103}, "Mg": {"number": 0.827, "median_distance_angstrom": 2.046}, "Y": {"number": 0.532, "median_distance_angstrom": 2.317}}, "Y": {"O": {"number": 6.69, "median_distance_angstrom": 2.317}}}, "spectrum": {"note": "Near and below the gap it includes the defect states that so fast a quench leaves.", "photon_energy_ev": [4.7, 5.2, 5.7, 6.2, 6.7, 7.2, 7.7, 8.2, 8.7], "epsilon_2": [0.0, 0.006, 0.06, 0.206, 0.598, 1.323, 2.276, 2.935, 3.317]}, "notes_on_the_results": {"remarks": ["HSE06's highest filled and lowest empty levels at Γ, which may be a defect's, lie 5.54, 5.15, 5.10, 5.42 eV apart in the cells. It puts the six levels on each side of the gap 1.14 eV further apart, on average, than r²SCAN does.", "Tauc's line is fitted to the cells' mean r²SCAN spectrum of independent electrons, raised by that much, where α is 30,000 to 200,000 cm⁻¹. α first reaches 10,000 cm⁻¹ at 5.80 eV and 100,000 cm⁻¹ at 6.80 eV.", "The cells' own indices are 1.818, 1.842, 1.858, 1.834, and those cells' mean density is 5.250 g/cm³."]}, "run_times": ["melt and quench on the learned potential PET-MAD-S 1.6, 6 runs (100 to 102 atoms): 4,485 to 7,613 s each on 4 vCPUs (AMD EPYC).", "r²SCAN+rVV10 relaxation in VASP, 6 runs (100 to 102 atoms): 205 to 399 s each on 16 vCPUs (AMD EPYC, Intel Xeon).", "r²SCAN response to a field in VASP, 4 runs (100 to 102 atoms): 962 to 1,558 s each on 16 vCPUs (AMD EPYC).", "r²SCAN+rVV10 force constants in VASP, 4 runs (100 to 102 atoms): 460 to 736 s each on 16 vCPUs (AMD EPYC, Intel Xeon).", "r²SCAN+rVV10 elastic constants in VASP, 6 runs (100 to 102 atoms): 675 to 1,078 s each on 16 vCPUs (AMD EPYC, Intel Xeon).", "HSE06 levels in VASP, 4 runs (100 to 102 atoms): 120 to 237 s each on 16 vCPUs (AMD EPYC, Intel Xeon).", "r²SCAN optical spectrum in VASP, 4 runs (100 to 102 atoms): 388 to 917 s each on 16 vCPUs (AMD EPYC, Intel Xeon)."]}